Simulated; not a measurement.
{"formula": "TbCuAs2", "space_group": "P4/nmm", "property": "relaxed structure and formation energy", "method": {"name": "r²SCAN", "program": "our DFT code", "known_error": "On compounds of trivalent lanthanides with 4f in the core in our tests, it missed measured volumes by 1.5% and five formation enthalpies by 0.1 eV per atom on average. Its competing phases and elements may have used any of our builds. Put on one zero, their energies agreed within 0.13 meV per atom in nine of ten, but about one magnetic run in fifty ended in another state."}, "notes": ["A learned potential took the relaxation's first steps, and DFT finished it. No distortion of lower symmetry was looked for, except any that an order of spins or orbitals brings, so the crystal may be unstable against one.", "The hull is built from a list of measured and predicted phases of these elements, in the same method. Most of those were relaxed by a learned potential and then loosely by DFT, which in a few left the potential's cell as it was.", "The states at the Fermi level are averaged over about 0.1 eV.", "A label such as As1 counts that element's sites, in the structure's order.", "Our list of phases has no other structure of this formula, so none was compared.", "Tb is calculated as trivalent, with its 4f electrons held in the core, so their moment and levels are left out. Its PAW file is pslibrary's, regenerated with an added f projector that was set by agreement with VASP.", "Holding 4f in the core leaves false steps in formation energy from one lanthanide to the next. The energy above the hull mostly cancels these steps. A frozen 4f shell overstates the lanthanides' contraction."], "structure": {"origin_choice": 2, "cell": {"a": 3.889, "c": 9.911}, "sites": [["Tb", "2c", 0.25, 0.25, 0.2638], ["Cu", "2a", 0.75, 0.25, 0], ["As", "2b", 0.75, 0.25, 0.5], ["As", "2c", 0.25, 0.25, 0.8432]], "relaxed_in": "r²SCAN", "before_relaxation": {"source": "a measured one from the Crystallography Open Database", "space_group": "P4/nmm", "origin_choice": 2, "cell": {"a": 3.901, "c": 9.901}, "sites": [["Tb", "2c", 0.25, 0.25, 0.262], ["Cu", "2a", 0.75, 0.25, 0], ["As", "2b", 0.75, 0.25, 0.5], ["As", "2c", 0.25, 0.25, 0.8401]]}}, "values": {"formation_energy_eV_per_atom": -0.954, "energy_above_hull_meV_per_atom": 0, "band_gap_eV": 0.0, "states_at_fermi_level_per_eV_per_atom": 0.21, "unenhanced_sommerfeld_coefficient_mJ_per_K2_per_mol_of_atoms": 0.49, "density_g_per_cm3": 8.25, "volume_Å3_per_atom": 18.73, "magnetic_order_without_4f_moments": "none", "dimensions_of_bonding": 3, "is_polar": false, "nearest_neighbours_Å": {"Cu–As": 2.49, "As–As": 2.75, "Tb–As": 2.95}, "neighbours": {"Tb": "8 As (4 at 2.95 and 4 at 3.04 Å) and 4 Cu at 3.26 Å", "Cu": "4 As at 2.49 Å, 4 Cu at 2.75 Å and 4 Tb at 3.26 Å [CuAs₄ tetrahedron, angles 103 to 113°]", "As1": "4 As at 2.75 Å and 4 Tb at 3.04 Å", "As2": "4 Cu at 2.49 Å and 4 Tb at 2.95 Å"}, "shortest_distances_of_other_pairs_Å": {"Tb–Tb": 3.89}, "lowest_mixture_of_other_formulas": [{"formula": "TbAs", "space_group": "Fm-3m", "share_of_atoms": 0.5, "formation_energy_eV_per_atom": -1.825, "structure_is_from": "the Materials Project"}, {"formula": "CuAs10", "space_group": "P-1", "share_of_atoms": 0.275, "formation_energy_eV_per_atom": -0.011, "structure_is_by_analogy": true}, {"formula": "Cu", "share_of_atoms": 0.225}], "energy_above_that_mixture_meV_per_atom": -38}, "measured": ["Measured at an unlisted temperature: a = 3.901 Å and c = 9.901 Å (Zeitschrift für Kristallographie - New Crystal Structures 217, 455, 2002; COD 8100825). The relaxed volume is 0.5% smaller. In the measured cell, the relaxed fractional coordinates put every atom within 0.04 Å of its measured place.", "The measured magnetic order of its Tb atoms is antiferromagnetic, in an incommensurate pattern with two propagation vectors, at 2.5 K, by neutron diffraction, on a polycrystal (Zhao et al., arXiv:1603.03704, 2016). The calculation holds the 4f electrons of Tb in the core, and so leaves out their moments.", "The measured Néel temperature of its Tb atoms is 9.44 K, by neutron diffraction, on a polycrystal (Zhao et al., arXiv:1603.03704, 2016). The calculation holds the 4f electrons of Tb in the core, and so leaves out their moments.", "A real order can be non-collinear, or repeat over a longer distance than any of the few arrangements that are calculated.", "Measured: volume 18.83 Å³/atom (293 K, diffraction)."], "notes_on_the_results": {"notes": ["Through its 8 As, Tb shares faces with 4 Tb, edges with 4 Tb and 4 Cu, and corners with 4 Tb and 8 Cu. Through its 4 As, Cu shares edges with 4 Tb and 4 Cu, and corners with 8 Tb and 4 Cu (Cu–As–Cu 103°).", "The formation energy is relative to hcp Tb (taken without spin, though weak 5d moments would lower that metal by about 20 meV per atom in r²SCAN with 4f frozen), fcc Cu and black As (not its usual form).", "The relaxed crystal is itself among the listed phases, one from the Materials Project, and the Materials Project or the COD lists a sample in its space group.", "No lower state came from starting with parallel spins.", "Its electrons could fill whole bands, but these overlap the next by at least 1.06 eV."]}, "run_times": {"relaxation_and_ground_state": ["Our DFT code, r²SCAN single point, 5 runs (8 atoms): from 10 s (72 k-points, spin-polarised) to 21 s (588 k-points) on 4 vCPUs (AMD EPYC), summing to 69 s.", "Our DFT code, r²SCAN relaxation (8 atoms, 256 k-points, 5 steps): 26 s on 4 vCPUs (AMD EPYC).", "Our DFT code, r²SCAN single point with band energies (8 atoms, 294 k-points, bands at 156 k-points): 17 s on 4 vCPUs (AMD EPYC).", "Together these used 7.5 vCPU-minutes."]}}